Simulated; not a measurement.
{"formula": "C16H15N3O2", "space_group": "Cc", "property": "band gap", "method": {"name": "HSE06, without phonons or spin–orbit coupling, but for the values that name the coupling", "program": "dft", "known_error": ""}, "structure": {"cell": {"a": 31.175, "b": 5.71, "c": 7.027, "beta": 96.7}, "sites": [["C", "4a", 0, 0.0377, 0], ["C", "4a", 0.0585, 0.2144, 0.4472], ["C", "4a", 0.0696, 0.4287, 0.3713], ["C", "4a", 0.0897, 0.0409, 0.4862], ["C", "4a", 0.1117, 0.4716, 0.3387], ["C", "4a", 0.132, 0.0856, 0.4528], ["C", "4a", 0.1437, 0.3009, 0.3799], ["C", "4a", 0.1878, 0.3523, 0.3454], ["C", "4a", 0.2217, 0.2046, 0.3193], ["C", "4a", 0.2978, 0.2985, 0.262], ["C", "4a", 0.3086, 0.0836, 0.1878], ["C", "4a", 0.3295, 0.4685, 0.3073], ["C", "4a", 0.3511, 0.0383, 0.1565], ["C", "4a", 0.3715, 0.4242, 0.2744], ["C", "4a", 0.3825, 0.2104, 0.197], ["C", "4a", 0.4413, 0.0413, 0.6462], ["H", "4a", 0.0177, 0.1302, 0.1205], ["H", "4a", 0.0447, 0.4404, 0.8374], ["H", "4a", 0.0819, 0.1267, 0.0454], ["H", "4a", 0.1202, 0.3629, 0.7779], ["H", "4a", 0.1562, 0.0501, 0.9846], ["H", "4a", 0.2244, 0.0161, 0.3174], ["H", "4a", 0.2841, 0.0502, 0.6547], ["H", "4a", 0.3209, 0.3674, 0.8698], ["H", "4a", 0.3588, 0.1293, 0.5972], ["H", "4a", 0.3965, 0.4463, 0.8104], ["H", "4a", 0.4239, 0.1349, 0.5259], ["H", "4a", 0.4401, 0.141, 0.7784], ["H", "4a", 0.4748, 0.0168, 0.6206], ["H", "4a", 0.4665, 0.5151, 0.026], ["H", "4a", 0.5014, 0.3614, 0.3685], ["O", "4a", 0.0162, 0.1928, 0.4796], ["O", "4a", 0.4246, 0.1889, 0.1654], ["N", "4a", 0.2021, 0.4227, 0.8339], ["N", "4a", 0.2424, 0.4233, 0.8028], ["N", "4a", 0.2549, 0.3502, 0.294]], "relaxed_in": "r²SCAN+rVV10", "starting_structure": "a measured one from the Crystallography Open Database"}, "values": {"band_gap_eV": 3.54, "gap_type": "direct", "valence_top_at": "Γ", "conduction_bottom_at": "Γ", "least_direct_gap_eV": 3.54, "band_gap_with_spin_orbit_eV": 3.54}, "ground_state": {"method": "r²SCAN+rVV10", "program": "dft", "energy_above_hull_meV_per_atom": 251, "band_gap_eV": 2.8, "magnetic_order": "none"}, "notes_on_the_results": {"notes": ["Spin–orbit coupling doesn't change the gap in r²SCAN on this structure, and so is taken not to change HSE06's.", "The remaining notes are on the crystal's structure and ground state.", "Its volume ends 8% smaller and its cell's c ends 8% shorter than in the measured structure from which it began. The calculation leaves out thermal and zero-point expansion."]}, "run_times": {"this_property": ["HSE06 single point with band energies (72 atoms, 20 k-points, bands at 4 k-points): 50 s on 32 vCPUs (Intel Xeon).", "r²SCAN single point, 2 runs (72 atoms): 17 s (64 k-points) and 18 s (20 k-points) on 16 vCPUs.", "r²SCAN single point with band energies, 2 runs (72 atoms, 20 k-points): 27 s (bands at 5 k-points) and 37 s (bands at 44 k-points) on 16 vCPUs (Intel Xeon).", "r²SCAN+SOC single point with band energies (72 atoms, 20 k-points, with a search for the band edges over many further k-points): 3.9 min on 16 vCPUs (Intel Xeon).", "Together these used 1.9 vCPU-hours.", "Of these, the runs added for a study of the band edges with spin–orbit coupling (methods run: r²SCAN, r²SCAN+SOC) used 89 vCPU-minutes.", "A calculation may also rest on runs that weren't added for it."]}}